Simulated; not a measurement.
{"formula": "C28H26N4O6", "space_group": "P-1", "property": "relaxed structure and formation energy", "method": {"name": "r²SCAN+rVV10", "program": "dft", "known_error": "On molecular and organic crystals with hydrogen in our tests, none with a Hubbard U, it put 14 formation energies 0.1 eV per atom below their measured enthalpies, and made volumes 5% too small, on average. Its competing phases and elements may have used any of our builds. Put on one zero, their energies agreed within 0.13 meV per atom in nine of ten, but about one magnetic run in fifty ended in another state."}, "notes": ["The hull is built from a list of measured and predicted phases of these elements, in the same method. Most of those were relaxed by a learned potential and then loosely by DFT, which in a few left the potential's cell as it was.", "The formation energy leaves out zero-point energy, which matters with so much hydrogen, and in our tests those of compounds rich in N–H bonds lay 0.06 to 0.19 eV per atom below their measured enthalpies.", "The cohesive energy is relative to free atoms, and not to free molecules.", "An organic compound can lie far above the hull and still keep, since its bonds change only over high barriers.", "The groups are judged by their atoms' distances, and leave out bonds to metals.", "A label such as C1 counts that element's sites, in the structure's order.", "The formation energy is relative to graphite, H₂ molecules, O₂ molecules and N₂ molecules.", "Our list of phases has no other structure of this formula, so none was compared.", "In a crystal of molecules, the gap in r²SCAN+rVV10 was typically 35 to 45% narrower than by G₀W₀ in our tests."], "values": {"formation_energy_eV_per_atom": -0.132, "energy_above_hull_meV_per_atom": 273, "cohesive_energy_eV_per_atom": 5.02, "band_gap_eV": 2.55, "gap_is_direct": false, "least_direct_gap_eV": 3.0, "density_g_per_cm3": 1.35, "volume_Å3_per_atom": 9.9, "magnetic_order": "none", "covalent_groups_of_non_metals_per_formula_unit": {"C6H6N2O6": 1, "C11H10N": 2}, "dimensions_of_bonding": 0, "is_polar": false, "nearest_neighbours_Å": {"H–N": 1.02, "C–H": 1.07, "C–C": 1.21, "C–O": 1.24}, "neighbours": {"C1": "1 O at 1.24 Å, 1 N at 1.33 Å (O–C–N 124°) and 1 C at 1.52 Å", "C2": "3 C (1 at 1.40 and 2 at 1.41 Å)", "C3": "2 O at 1.25 and 1.26 Å (125° apart) and 1 C at 1.53 Å", "C4 and C11": "2 H at 1.09 Å (107 to 108° apart), 1 N at 1.44 to 1.48 Å and 1 C at 1.50 to 1.53 Å (N–C–C 112 to 114°)", "C5": "2 C at 1.22 and 1.41 Å (174° apart)", "C6, C7, C9 and C10": "1 H at 1.08 to 1.09 Å and 2 C at 1.39 to 1.41 Å (C–C–C 120 to 121°)", "C8 and C14": "2 C at 1.21 to 1.35 Å (178° apart)", "C12": "1 H at 1.07 Å and 1 C at 1.21 Å", "C13": "3 C (1 at 1.39, 1 at 1.40 and 1 at 1.50 Å)", "H1, H2, H3, H4, H6, H7, H10, H11 and H12": "1 C at 1.07 to 1.09 Å", "H5, H8 and H13": "1 N at 1.02 to 1.04 Å, facing 1 O at 1.76 to 1.79 Å (N–H···O 160 to 168°)", "H9": "1 N at 1.05 Å, facing 1 O at 1.68 Å (N–H···O 172°)", "O1, O2 and O3": "1 C at 1.24 to 1.26 Å", "N1": "1 H at 1.02 Å and 2 C at 1.33 and 1.44 Å (C–N–C 119°)", "N2": "3 H (2 at 1.04 and 1 at 1.05 Å) and 1 C at 1.48 Å"}, "lowest_mixture_of_other_formulas": [{"formula": "NH3·H2O", "space_group": "Pbca", "share_of_atoms": 0.438, "formation_energy_eV_per_atom": -0.675}, {"formula": "C", "share_of_atoms": 0.43}, {"formula": "H2O", "space_group": "R-3", "share_of_atoms": 0.094, "formation_energy_eV_per_atom": -1.067, "structure_is_from": "the Materials Project"}, {"formula": "CH4", "space_group": "I-43m", "share_of_atoms": 0.039, "formation_energy_eV_per_atom": -0.258, "structure_is_from": "the Materials Project"}], "energy_above_that_mixture_meV_per_atom": 273}, "structure": {"cell": {"a": 4.912, "b": 9.764, "c": 13.383, "alpha": 85.85, "beta": 82.58, "gamma": 85.65}, "sites": [["C", "2i", 0.0313, 0.4439, 0.0401], ["C", "2i", 0.0638, 0.2668, 0.6227], ["C", "2i", 0.0734, 0.1548, 0.112], ["C", "2i", 0.1458, 0.7368, 0.846], ["C", "2i", 0.1157, 0.7415, 0.4505], ["C", "2i", 0.1591, 0.392, 0.645], ["C", "2i", 0.1487, 0.1452, 0.6758], ["C", "2i", 0.2711, 0.7619, 0.5109], ["C", "2i", 0.3328, 0.3938, 0.7185], ["C", "2i", 0.3211, 0.1486, 0.7496], ["C", "2i", 0.388, 0.7188, 0.1516], ["C", "2i", 0.4056, 0.1826, 0.364], ["C", "2i", 0.416, 0.2726, 0.772], ["C", "2i", 0.4412, 0.7888, 0.5775], ["H", "2i", 0.0848, 0.702, 0.7769], ["H", "2i", 0.0974, 0.4867, 0.604], ["H", "2i", 0.0778, 0.0482, 0.6589], ["H", "2i", 0.1826, 0.6995, 0.1897], ["H", "2i", 0.2035, 0.8402, 0.0405], ["H", "2i", 0.3415, 0.7843, 0.8262], ["H", "2i", 0.2815, 0.1538, 0.3096], ["H", "2i", 0.3745, 0.5947, 0.9392], ["H", "2i", 0.308, 0.9345, 0.1248], ["H", "2i", 0.4089, 0.4908, 0.7338], ["H", "2i", 0.3832, 0.0523, 0.7884], ["H", "2i", 0.4537, 0.6333, 0.1041], ["H", "2i", 0.452, 0.1402, 0.9605], ["O", "2i", 0.1049, 0.1403, 0.0183], ["O", "2i", 0.2031, 0.0853, 0.1753], ["O", "2i", 0.2657, 0.4184, 0.0637], ["N", "2i", 0.1845, 0.623, 0.9187], ["N", "2i", 0.362, 0.8455, 0.0846]], "relaxed_in": "r²SCAN+rVV10", "before_relaxation": {"source": "a measured one from the Crystallography Open Database", "space_group": "P-1", "cell": {"a": 4.931, "b": 10.017, "c": 13.738, "alpha": 85.9, "beta": 84.56, "gamma": 85.14}, "sites": [["C", "2i", 0.039, 0.4462, 0.037], ["C", "2i", 0.0708, 0.2617, 0.6198], ["C", "2i", 0.0862, 0.1585, 0.1079], ["C", "2i", 0.1215, 0.7325, 0.8511], ["C", "2i", 0.1218, 0.74, 0.4545], ["C", "2i", 0.1485, 0.3811, 0.6487], ["C", "2i", 0.1629, 0.1454, 0.6664], ["C", "2i", 0.2686, 0.7535, 0.5158], ["C", "2i", 0.3229, 0.3799, 0.7218], ["C", "2i", 0.3355, 0.1428, 0.7394], ["C", "2i", 0.3829, 0.7333, 0.1559], ["C", "2i", 0.4184, 0.1997, 0.3573], ["C", "2i", 0.419, 0.2628, 0.7686], ["C", "2i", 0.4412, 0.7773, 0.5844], ["H", "2i", 0.0559, 0.7002, 0.7934], ["H", "2i", 0.0832, 0.4623, 0.6189], ["H", "2i", 0.1075, 0.0648, 0.6485], ["H", "2i", 0.2014, 0.7263, 0.189], ["H", "2i", 0.2424, 0.8473, 0.0466], ["H", "2i", 0.2933, 0.7713, 0.8312], ["H", "2i", 0.3053, 0.1812, 0.3103], ["H", "2i", 0.3317, 0.5963, 0.9366], ["H", "2i", 0.347, 0.9262, 0.1174], ["H", "2i", 0.3763, 0.4609, 0.7396], ["H", "2i", 0.3971, 0.0612, 0.7695], ["H", "2i", 0.4296, 0.6532, 0.1202], ["H", "2i", 0.4646, 0.1472, 0.9513], ["O", "2i", 0.0967, 0.1456, 0.0162], ["O", "2i", 0.2175, 0.0901, 0.1682], ["O", "2i", 0.2717, 0.42, 0.0599], ["N", "2i", 0.1684, 0.6202, 0.9215], ["N", "2i", 0.3763, 0.8517, 0.0851]]}}, "measured": ["Measured at an unlisted temperature: a = 4.931 Å, b = 10.017 Å, c = 13.738 Å, α = 85.90°, β = 84.56° and γ = 85.14° (Journal of the American Chemical Society, 2009; COD 4103764). The relaxed volume is 5.7% smaller. In the measured cell, the relaxed fractional coordinates put every atom but H within 0.21 Å of its measured place, and every H within 0.36 Å. A measured place of H is often rough, above all where it was found with X-rays, which hardly see H and put it too near the atom that it is bonded to. One C atom's nearest C in the measured crystal lies at 1.15 Å, and in the relaxed one those two lie 1.21 Å apart. Either the calculation or the measurement may be at fault, since published coordinates are often much less sure than the cell."], "notes_on_the_results": {"notes": ["DFT reaches this structure both by itself and after a learned potential has taken the relaxation's first steps. No distortion of lower symmetry was looked for, except any that an order of spins or orbitals brings, so the crystal may be unstable against one.", "Its volume ends 6% smaller than in the measured structure from which it began. The calculation leaves out thermal and zero-point expansion.", "The strongest bonds, judged by their lengths, form separate C₁₁H₁₀N and C₆H₆O₆N₂ groups, and the shortest contact between those is H–O at 1.68 Å. Between atoms other than H it is O–N at 2.73 Å.", "No moments survive from a start with parallel spins.", "The band gap is indirect, from the zone-boundary point k = (0.5, 0, 0) to the zone-boundary point k = (0, 0.5, 0.5). The least direct gap lies at the zone-boundary point k = (0.5, 0, 0). Here k is in the reciprocal axes of the conventional cell."]}, "run_times": {"relaxation_and_ground_state": ["The learned potential PET-MAD, first guess at the structure, which DFT may not use (64 atoms): 50 s on 4 vCPUs (AMD EPYC).", "r²SCAN+rVV10 single point, 2 runs (64 atoms, 16 k-points, spin-polarised): 15 to 16 s each on 16 vCPUs.", "r²SCAN+rVV10 relaxation, 4 runs (64 atoms): from 12 s (16 k-points, 2 steps) to 35 s (12 k-points, 13 steps) on 16 vCPUs (AMD EPYC), summing to 1.7 min.", "r²SCAN+rVV10 single point with band energies, 3 runs (64 atoms, 16 k-points): from 14 s (bands at 15 k-points) to 26 s (bands at 100 k-points) on 16 vCPUs (AMD EPYC), summing to 60 s.", "Together these used 55 vCPU-minutes."]}}